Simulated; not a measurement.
{"formula": "BiTeI", "space_group": "P3m1", "property": "relaxed structure and ground state", "method": {"name": "optB88-vdW", "program": "VASP 6.6.1", "in_general": "The crystal is relaxed with density functional theory in VASP, a plane-wave PAW code, using optB88-vdW, a nonlocal van der Waals functional, with spin. DFT starts from a learned potential's guess (PET-MAD or PET-OMat) where that lies near the starting structure, and from the starting structure too where the guess goes far. A few collinear magnetic orders are tried wherever a moment survives, and the relaxation keeps the starting symmetry unless such an order lowers it. All this is at 0 K, for perfectly ordered crystals, without zero-point energy, spin–orbit coupling or a Hubbard U. VASP gives the energies, forces and stresses, and our own optimiser moves the atoms and the cell, with the stress corrected for the finite cutoff.", "caveats": ["Spin–orbit coupling, which is left out, may narrow or close this gap. In our tests on 266 insulators with bismuth, pooled over methods from PBE and r²SCAN to hybrids and G₀W₀, it took 0.45 eV off the gap in the median, and up to 1.7.", "It is sometimes given in P3, a subgroup of this structure's P3m1."]}, "structure": {"cell": {"a": 4.404, "c": 6.972}, "sites": [["Bi", "1a", 0, 0, 0], ["Te", "1b", "1/3", "2/3", 0.2465], ["I", "1c", "2/3", "1/3", 0.6954]], "relaxed_in": "optB88-vdW", "starting_structure": "a calculated one from the Materials Project", "before_relaxation": {"space_group": "P3m1", "cell": {"a": 4.396, "c": 7.223}, "sites": [["Bi", "1a", 0, 0, 0], ["Te", "1b", "1/3", "2/3", 0.2345], ["I", "1c", "2/3", "1/3", 0.7102]]}}, "values": {"volume_Å3_per_atom": 39.03, "density_g_per_cm3": 6.57, "formation_energy_eV_per_atom": -0.362, "band_gap_eV": 1.13, "least_direct_gap_eV": 1.16, "magnetic_order": "none"}, "notes_on_the_results": {"notes": ["Relaxed BiTeI: space group P3m1, 3 atoms in the primitive cell, 39.03 Å³ per atom, 6.57 g/cm³", "Neighbours: Bi has 3 Te at 3.07 Å and 3 I at 3.31 Å [BiTe₃I₃ octahedron, angles 83 to 92°]. Te has 3 Bi at 3.07 Å. I has 3 Bi at 3.31 Å.", "The strongest bonds, judged by their lengths, form layers, and the shortest contact between those is Te–I at 4.03 Å.", "Formation energy: −0.362 eV per atom, from rhombohedral Bi (space group R-3m), trigonal Te (space group P3_121) and solid I₂ (space group Cmce).", "Magnetism: no moments survive from a start with parallel spins.", "Band gap (optB88-vdW): 1.13 eV, indirect, from a point near k = (0.03, 0.02, 0.5) to A. At their nearest, the two edges' k-points lie 0.08 Å⁻¹ apart. The least direct gap is 1.16 eV, at A. Spin–orbit coupling, which is left out, may narrow or close this gap. In our tests on 266 insulators with bismuth, pooled over methods from PBE and r²SCAN to hybrids and G₀W₀, it took 0.45 eV off the gap in the median, and up to 1.7. Here k is in the reciprocal axes of the conventional cell."]}, "run_times": {"this_calculation": ["VASP, optB88-vdW single point (3 atoms, 48 k-points, spin-polarised, light settings): 22 s on 16 vCPUs (AMD EPYC).", "The learned potential PET-OMat, finite-difference Hessian to precondition DFT's relaxation, 2 runs (3 atoms): 6 to 8 s each on 4 vCPUs (AMD EPYC).", "VASP, optB88-vdW relaxation, 2 runs (3 atoms): 69 s (48 k-points, 5 steps) and 71 s (240 k-points, 3 steps) on 16 vCPUs (AMD EPYC).", "VASP, optB88-vdW single point with band energies, 4 runs (3 atoms, 100 k-points): from 37 s (bands at 19 k-points) to 1.8 min (bands at 148 k-points) on 16 vCPUs (AMD EPYC), summing to 3.8 min.", "Together these used 1.7 vCPU-hours."]}}